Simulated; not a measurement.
{"formula": "CaFeV(P2O7)2", "space_group": "P1", "property": "electric field gradients and quadrupole couplings", "method": {"name": "r²SCAN+U (U = 2.5 eV on Fe and 1 eV on V)", "program": "dft", "known_error": "In our tests on 74 crystals, none a known magnet or with a U, 83 quadrupole couplings lay typically 10% from the measured ones, but small ones can be far off, and in four salts with nearly degenerate d orbitals Fe's Mössbauer splittings were mostly 1.6 to 3 times too large."}, "notes": ["The gradients are for atoms at rest. Vzz is the tensor's principal value of largest size. A coupling is the size of eQVzz/h, for the isotope's tabulated quadrupole moment Q (Stone, IAEA, INDC(NDS)-0833, 2021). A site's number counts its element's sites in the structure's order.", "The gradients are those of the magnetic state, whose order, uneven filling of the orbitals or slight distortion can give a site a gradient or an asymmetry that the structure's symmetry forbids. Where it makes a site's atoms differ, the largest is given. An NQR line leaves out the hyperfine field of that order, which would split it.", "The remaining notes are on the crystal's structure and ground state.", "In our tests on oxides, the gap in r²SCAN with a U missed measured ones by 0.5 eV on average, and was about as often too wide as too narrow.", "r²SCAN+U can choose the wrong magnetic order, or give one to a crystal that really has none."], "caution": "Some of these results are doubtful; see the notes after them.", "structure": {"cell": {"a": 4.835, "b": 7.156, "c": 7.981, "alpha": 89.87, "beta": 89.5, "gamma": 72.67}, "sites": [["Ca", "1a", -0.0031, -0.0028, 0.0043], ["Fe", "1a", 0.5705, 0.4806, 0.0793], ["V", "1a", 0.0146, 0.0104, 0.5669], ["P", "1a", 0.0145, 0.6218, 0.836], ["P", "1a", 0.1871, 0.2522, 0.2711], ["P", "1a", 0.4065, 0.2356, 0.763], ["P", "1a", 0.5747, 0.8566, 0.3352], ["O", "1a", 0.0691, 0.2383, 0.4427], ["O", "1a", 0.1821, 0.6465, 0.9945], ["O", "1a", 0.1963, 0.1112, 0.7712], ["O", "1a", 0.2243, 0.4569, 0.7224], ["O", "1a", 0.3692, 0.0272, 0.2138], ["O", "1a", 0.3845, 0.3785, 0.2614], ["O", "1a", 0.4031, 0.8477, 0.4924], ["O", "1a", 0.5446, 0.235, 0.9353], ["O", "1a", 0.6256, 0.1777, 0.6243], ["O", "1a", 0.638, 0.681, 0.2215], ["O", "1a", 0.7466, 0.5644, 0.8777], ["O", "1a", 0.8468, 0.9179, 0.3616], ["O", "1a", 0.9602, 0.2911, 0.1321], ["O", "1a", 0.9462, 0.8155, 0.7438]], "relaxed_in": "r²SCAN+U (U = 2.5 eV on Fe and 1 eV on V)", "starting_structure": "a calculated one from the Materials Project"}, "values": {"sites": {"Ca": {"Vzz_1e21_V_per_m2": -4.21, "asymmetry": 0.81, "isotope": "43Ca", "quadrupole_coupling_size_MHz": 4.15, "highest_NQR_line_MHz": 0.828}, "Fe": {"Vzz_1e21_V_per_m2": -3.84, "asymmetry": 0.28}, "V": {"Vzz_1e21_V_per_m2": -7.29, "asymmetry": 0.99, "isotope": "51V", "quadrupole_coupling_size_MHz": 9.17, "highest_NQR_line_MHz": 1.76}, "P1": {"Vzz_1e21_V_per_m2": 4.22, "asymmetry": 0.73}, "P2": {"Vzz_1e21_V_per_m2": 7.11, "asymmetry": 0.5}, "P3": {"Vzz_1e21_V_per_m2": 4.86, "asymmetry": 0.36}, "P4": {"Vzz_1e21_V_per_m2": 6.73, "asymmetry": 0.13}, "O1": {"Vzz_1e21_V_per_m2": 9.02, "asymmetry": 0.42, "isotope": "17O", "quadrupole_coupling_size_MHz": 5.58, "highest_NQR_line_MHz": 1.62}, "O2": {"Vzz_1e21_V_per_m2": 8.96, "asymmetry": 0.7, "isotope": "17O", "quadrupole_coupling_size_MHz": 5.55, "highest_NQR_line_MHz": 1.54}, "O3": {"Vzz_1e21_V_per_m2": 9.13, "asymmetry": 0.32, "isotope": "17O", "quadrupole_coupling_size_MHz": 5.65, "highest_NQR_line_MHz": 1.66}, "O4": {"Vzz_1e21_V_per_m2": 13.6, "asymmetry": 0.47, "isotope": "17O", "quadrupole_coupling_size_MHz": 8.43, "highest_NQR_line_MHz": 2.43}, "O5": {"Vzz_1e21_V_per_m2": 11.3, "asymmetry": 0.7, "isotope": "17O", "quadrupole_coupling_size_MHz": 7.03, "highest_NQR_line_MHz": 1.95}, "O6": {"Vzz_1e21_V_per_m2": 9.22, "asymmetry": 0.1, "isotope": "17O", "quadrupole_coupling_size_MHz": 5.71, "highest_NQR_line_MHz": 1.71}, "O7": {"Vzz_1e21_V_per_m2": 9.24, "asymmetry": 0.21, "isotope": "17O", "quadrupole_coupling_size_MHz": 5.72, "highest_NQR_line_MHz": 1.7}, "O8": {"Vzz_1e21_V_per_m2": 8.8, "asymmetry": 0.6, "isotope": "17O", "quadrupole_coupling_size_MHz": 5.45, "highest_NQR_line_MHz": 1.54}, "O9": {"Vzz_1e21_V_per_m2": 9.54, "asymmetry": 0.04, "isotope": "17O", "quadrupole_coupling_size_MHz": 5.9, "highest_NQR_line_MHz": 1.77}, "O10": {"Vzz_1e21_V_per_m2": 10.2, "asymmetry": 0.08, "isotope": "17O", "quadrupole_coupling_size_MHz": 6.34, "highest_NQR_line_MHz": 1.9}, "O11": {"Vzz_1e21_V_per_m2": 9.52, "asymmetry": 0.13, "isotope": "17O", "quadrupole_coupling_size_MHz": 5.89, "highest_NQR_line_MHz": 1.76}, "O12": {"Vzz_1e21_V_per_m2": 8.95, "asymmetry": 0.38, "isotope": "17O", "quadrupole_coupling_size_MHz": 5.54, "highest_NQR_line_MHz": 1.62}, "O13": {"Vzz_1e21_V_per_m2": 9.26, "asymmetry": 0.36, "isotope": "17O", "quadrupole_coupling_size_MHz": 5.73, "highest_NQR_line_MHz": 1.68}, "O14": {"Vzz_1e21_V_per_m2": 9.56, "asymmetry": 0.5, "isotope": "17O", "quadrupole_coupling_size_MHz": 5.92, "highest_NQR_line_MHz": 1.7}}}, "ground_state": {"method": "r²SCAN+U", "program": "dft", "energy_above_hull_meV_per_atom": 19, "magnetic_order": "ferrimagnetic", "kind_of_order_is_decided_in_this_method": false}, "notes_on_the_results": {"notes": ["By Löwdin's projections, V's d orbitals hold 3.13 electrons, and dxy + dx²−y² − (dxz + dyz)/2 − dz² is −0.54, with z along the axis of Vzz. These counts move charge from anions to cations, so they compare only between sites with like neighbours, and to about 0.03 electron. A positive imbalance makes Vzz more positive, but uneven p orbitals, which aren't counted, often outweigh it.", "Where the asymmetry is near 1, Vzz's sign and axis say little.", "The remaining notes are on the crystal's structure and ground state.", "The magnetic order is undecided, since the lowest states are too close to rank with confidence.", "The electrons with a U may settle in several states, and this is the lowest that a search found in this cell."]}, "run_times": {"this_property": ["r²SCAN+U single point with electric field gradients (21 atoms, 160 k-points, spin-polarised): 52 s on 16 vCPUs (AMD EPYC).", "r²SCAN+U single point (21 atoms, 160 k-points, spin-polarised): 2.8 min on 16 vCPUs (Intel Xeon).", "Together these used 59 vCPU-minutes."]}}